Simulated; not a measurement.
{"material": "amorphous Ca₀.₉Al₀.₁O₁.₀₅ on GaN", "family": "amorphous insulators on GaN and silicon carbide", "design": {"channel": "GaN", "host": "Ca", "guest": "Al", "share": 0.1, "nitrogen": 0}, "what": "one cell of amorphous Ca₀.₉Al₀.₁O₁.₀₅", "formula": "Al6Ca49O58", "method": "Quenched from the melt with the learned potential PET-MAD, which also gave the vibrations, and relaxed with its cell in r²SCAN (our DFT code). The gap with vibrations is from one snapshot, so its difference from the gap at rest is noisy. A gap is at Γ. It passes over one filled level for every 20 anions, and up to as many empty ones that are spread over fewer than ten atoms. Our DFT code is version 0.2.0, and VASP is version 6.6.1, in our patched build r10. PET-MAD gives forces in two ways, as the gradient of its energy and by a quicker direct prediction, which needn't agree with it. This cell was quenched with the gradient, and the glasses in the method's own check against measurements with the direct forces. The optical permittivity is from r²SCAN in VASP.", "check_against_measurements": {"summary": "Barriers for holes were compared with 18 photoemission values from three groups, mostly of simple oxides on GaN. A change of insulator within one group's values was 0.63 eV off, against 1.03 eV for predicting no change, but among the metal oxides alone it was hardly better than predicting no change. Barriers for electrons failed the same check (1.6 eV off, no better than no change), and oxynitrides, the interface's own dipole and the other properties are unchecked.", "properties": {"barrier for holes": {"bar": "missed, with an error in a change of 0.63 eV, where 0.5 was allowed and predicting no change gives 1.03", "least_change_taken_as_resolved": "0.65 eV"}}, "failed": {"barrier for electrons": "an error in a change of 1.63 eV, against a bar of 0.50 and 1.60 for predicting no change"}}, "known_limit": "Against 12 measured cases on GaN and SiC, ten of this method's conduction edges were within about 0.8 eV, as often high as low. MgO's was about 3 eV too low, and that of an oxide of Al and Ti 1.5 eV too high. So a change in the barrier for electrons between insulators was no better than predicting none.", "caveats": ["By our own rule, a cell is partly crystallised if its cations' strongest Bragg peak is over half a perfect crystal's. Glassy ones have 0.15 to 0.4 of it, and some lie between.", "The hybrid's gaps of these glasses can miss those of real films by about 2 eV either way. Silica's is 9.9 eV against a measured 8.9 (Afanas'ev and Stesmans, 2000), and MgO's barriers on GaN are 2.3 eV for holes and 0.1 for electrons, against a measured 1.2 and 2.8 (Supardan and colleagues, 2019)."], "quench_ps": 13.8, "partly_crystallised": false, "density_g_cm3": 2.962, "optical_permittivity_zz": 3.248, "gap_ev": {"r2scan": 3.167, "hse06": 4.141, "dielectric_dependent_pbe0": 5.369, "dielectric_dependent_pbe0_with_vibrations": 4.976}, "cations": {"Al": {"anions_around": 4.0, "median_bond_angstrom": 1.779}, "Ca": {"anions_around": 5.327, "median_bond_angstrom": 2.354}}, "largest_force_left_ev_angstrom": 0.019, "structure_from_learned_potential": {"lattice_angstrom": [[12.0, 0.0, 0.0], [0.0, 12.0, 0.0], [0.0, 0.0, 12.0]], "sites_fractional": [["O", 0.003, 0.9242, 0.2379], ["O", 0.4099, 0.0597, 0.9026], ["O", 0.8014, 0.4655, 0.342], ["Ca", 0.7991, 0.3207, 0.7195], ["O", 0.4098, 0.1741, 0.631], ["Ca", 0.7409, 0.7327, 0.1449], ["Ca", 0.268, 0.7106, 0.9846], ["Ca", 0.1395, 0.8687, 0.8199], ["Ca", 0.0521, 0.2472, 0.4869], ["Ca", 0.5425, 0.1025, 0.5145], ["Ca", 0.9827, 0.8967, 0.0578], ["O", 0.581, 0.3343, 0.0867], ["O", 0.7832, 0.756, 0.3268], ["O", 0.2974, 0.6821, 0.5171], ["O", 0.0171, 0.1835, 0.2933], ["Ca", 0.4705, 0.8247, 0.505], ["Ca", 0.1159, 0.0256, 0.3474], ["Ca", 0.9638, 0.9139, 0.6291], ["O", 0.6426, 0.7645, 0.5788], ["Ca", 0.2758, 0.0236, 0.0395], ["O", 0.1602, 0.2833, 0.8699], ["Ca", 0.2334, 0.0726, 0.5764], ["Ca", 0.1799, 0.2863, 0.2633], ["Ca", 0.419, 0.5539, 0.4374], ["O", 0.1447, 0.8445, 0.4074], ["O", 0.1373, 0.5612, 0.7119], ["O", 0.4156, 0.3307, 0.862], ["Ca", 0.9721, 0.7632, 0.3457], ["Ca", 0.9316, 0.3505, 0.255], ["Ca", 0.8207, 0.0488, 0.8689], ["O", 0.1232, 0.8001, 0.6346], ["O", 0.5786, 0.8156, 0.089], ["Al", 0.0598, 0.6701, 0.6436], ["O", 0.2999, 0.4437, 0.3381], ["O", 0.1047, 0.3946, 0.1219], ["O", 0.3188, 0.7736, 0.8208], ["Ca", 0.2709, 0.3536, 0.0079], ["O", 0.8997, 0.2165, 0.8538], ["Al", 0.0435, 0.575, 0.8323], ["O", 0.6667, 0.2125, 0.6226], ["O", 0.6521, 0.1303, 0.9161], ["Al", 0.6697, 0.8829, 0.6675], ["O", 0.5117, 0.5833, 0.7926], ["O", 0.6908, 0.4889, 0.5765], ["Ca", 0.4517, 0.3584, 0.2267], ["Ca", 0.6738, 0.621, 0.7006], ["Ca", 0.5291, 0.4605, 0.9614], ["Ca", 0.5909, 0.713, 0.9254], ["Al", 0.6515, 0.1592, 0.267], ["O", 0.6929, 0.8533, 0.8107], ["O", 0.8871, 0.2983, 0.5564], ["O", 0.1229, 0.5863, 0.9529], ["Ca", 0.6386, 0.9819, 0.0342], ["O", 0.2509, 0.1637, 0.4001], ["Ca", 0.2334, 0.5397, 0.1822], ["Ca", 0.5205, 0.4033, 0.7132], ["O", 0.7645, 0.2397, 0.206], ["O", 0.7373, 0.0762, 0.3612], ["Ca", 0.3997, 0.0992, 0.2874], ["Ca", 0.9938, 0.5798, 0.0961], ["O", 0.8492, 0.4419, 0.0478], ["Ca", 0.4896, 0.6183, 0.1867], ["Ca", 0.2243, 0.398, 0.7302], ["Ca", 0.3446, 0.6327, 0.7031], ["Ca", 0.3813, 0.9337, 0.7551], ["Al", 0.2218, 0.8098, 0.5246], ["Ca", 0.8572, 0.7782, 0.8718], ["O", 0.0238, 0.0672, 0.5513], ["O", 0.9356, 0.4761, 0.8424], ["O", 0.0512, 0.4074, 0.3936], ["O", 0.1663, 0.8699, 0.013], ["Ca", 0.5609, 0.1276, 0.7588], ["O", 0.0878, 0.6449, 0.2495], ["Ca", 0.4589, 0.8564, 0.2332], ["O", 0.3283, 0.2198, 0.1347], ["Ca", 0.6708, 0.3585, 0.4441], ["O", 0.5493, 0.2273, 0.356], ["O", 0.8999, 0.7327, 0.0501], ["Ca", 0.6998, 0.4438, 0.183], ["O", 0.5134, 0.7109, 0.3579], ["O", 0.7538, 0.6273, 0.8709], ["O", 0.5484, 0.9645, 0.6577], ["Ca", 0.186, 0.8173, 0.2169], ["Ca", 0.0571, 0.1537, 0.7566], ["O", 0.5661, 0.0874, 0.1695], ["O", 0.3818, 0.4851, 0.086], ["Ca", 0.8781, 0.0741, 0.2237], ["O", 0.3743, 0.4556, 0.6096], ["Ca", 0.0053, 0.338, 0.959], ["O", 0.9635, 0.9419, 0.8152], ["O", 0.2057, 0.0327, 0.7627], ["O", 0.8252, 0.0002, 0.0505], ["O", 0.7806, 0.9495, 0.5931], ["O", 0.328, 0.7104, 0.164], ["Ca", 0.6967, 0.8968, 0.4105], ["Ca", 0.3125, 0.1839, 0.7965], ["Ca", 0.9014, 0.4743, 0.4955], ["Ca", 0.7402, 0.2655, 0.0054], ["O", 0.0004, 0.6376, 0.5168], ["Al", 0.8008, 0.497, 0.9143], ["O", 0.5127, 0.9621, 0.3889], ["O", 0.983, 0.6942, 0.7672], ["Ca", 0.6781, 0.6222, 0.4124], ["O", 0.3003, 0.9657, 0.2124], ["O", 0.5607, 0.4809, 0.3245], ["Ca", 0.4896, 0.1898, 0.0177], ["Ca", 0.821, 0.1254, 0.5279], ["Ca", 0.3287, 0.3002, 0.5086], ["O", 0.6998, 0.402, 0.8607], ["O", 0.1798, 0.2584, 0.6276], ["Ca", 0.1473, 0.5593, 0.4147], ["O", 0.3181, 0.9078, 0.5713], ["O", 0.6326, 0.5865, 0.0746]]}, "structure_after_r2scan": {"lattice_angstrom": [[12.021, 0.029, -0.165], [0.029, 12.184, 0.189], [-0.165, 0.189, 11.693]], "sites_fractional": [["O", 0.0085, 0.9242, 0.2264], ["O", 0.4279, 0.056, 0.9075], ["O", 0.8078, 0.467, 0.3422], ["Ca", 0.8004, 0.3048, 0.7262], ["O", 0.4075, 0.1756, 0.6325], ["Ca", 0.7513, 0.7773, 0.1397], ["Ca", 0.2792, 0.692, 0.9891], ["Ca", 0.144, 0.8551, 0.8206], ["Ca", 0.044, 0.2334, 0.4886], ["Ca", 0.5367, 0.1039, 0.5125], ["Ca", 0.9859, 0.891, 0.0456], ["O", 0.5843, 0.3424, 0.0859], ["O", 0.7892, 0.7663, 0.3289], ["O", 0.3019, 0.6876, 0.5167], ["O", 0.0196, 0.1783, 0.2912], ["Ca", 0.47, 0.8253, 0.5118], ["Ca", 0.1391, 0.026, 0.314], ["Ca", 0.9575, 0.913, 0.6422], ["O", 0.6416, 0.7702, 0.5961], ["Ca", 0.2775, 0.0008, 0.0131], ["O", 0.1594, 0.2804, 0.8749], ["Ca", 0.2329, 0.0706, 0.5805], ["Ca", 0.1834, 0.2913, 0.2669], ["Ca", 0.4416, 0.5515, 0.4466], ["O", 0.1515, 0.8554, 0.4014], ["O", 0.1337, 0.5645, 0.7092], ["O", 0.4147, 0.3276, 0.8669], ["Ca", 0.9802, 0.7649, 0.3444], ["Ca", 0.9309, 0.3405, 0.2509], ["Ca", 0.815, 0.0402, 0.8818], ["O", 0.1208, 0.802, 0.6293], ["O", 0.5642, 0.8156, 0.0879], ["Al", 0.0576, 0.6744, 0.6375], ["O", 0.3115, 0.442, 0.343], ["O", 0.1018, 0.3968, 0.1253], ["O", 0.3255, 0.7703, 0.8255], ["Ca", 0.2705, 0.3636, 0.0064], ["O", 0.9014, 0.2082, 0.8671], ["Al", 0.0406, 0.5765, 0.8297], ["O", 0.666, 0.2111, 0.621], ["O", 0.6586, 0.138, 0.9161], ["Al", 0.667, 0.8874, 0.6805], ["O", 0.5042, 0.5811, 0.789], ["O", 0.6146, 0.4932, 0.5559], ["Ca", 0.4598, 0.3657, 0.2297], ["Ca", 0.6587, 0.6086, 0.6924], ["Ca", 0.5262, 0.4677, 0.9553], ["Ca", 0.5899, 0.7153, 0.9207], ["Al", 0.6557, 0.1583, 0.265], ["O", 0.6895, 0.8693, 0.8307], ["O", 0.874, 0.3038, 0.5473], ["O", 0.1222, 0.583, 0.9534], ["Ca", 0.6114, 0.9831, 0.0197], ["O", 0.2539, 0.1585, 0.4011], ["Ca", 0.2399, 0.5412, 0.1883], ["Ca", 0.5078, 0.4022, 0.7055], ["O", 0.7714, 0.2329, 0.2036], ["O", 0.738, 0.069, 0.3628], ["Ca", 0.4021, 0.1034, 0.2776], ["Ca", 0.995, 0.5763, 0.1018], ["O", 0.8504, 0.4403, 0.0424], ["Ca", 0.4991, 0.6312, 0.1805], ["Ca", 0.2045, 0.3943, 0.7249], ["Ca", 0.3364, 0.6281, 0.7057], ["Ca", 0.3875, 0.931, 0.761], ["Al", 0.2246, 0.8131, 0.5238], ["Ca", 0.8532, 0.7736, 0.8693], ["O", 0.0066, 0.0752, 0.587], ["O", 0.9357, 0.4757, 0.8329], ["O", 0.0683, 0.3985, 0.4001], ["O", 0.1699, 0.8513, 0.0124], ["Ca", 0.5593, 0.1293, 0.7596], ["O", 0.0959, 0.6424, 0.2549], ["Ca", 0.4532, 0.857, 0.2371], ["O", 0.3367, 0.2418, 0.1427], ["Ca", 0.6773, 0.3575, 0.448], ["O", 0.559, 0.2308, 0.3529], ["O", 0.904, 0.7282, 0.0496], ["Ca", 0.7038, 0.4573, 0.1751], ["O", 0.5246, 0.718, 0.3639], ["O", 0.7533, 0.627, 0.8565], ["O", 0.5469, 0.9685, 0.6603], ["Ca", 0.1875, 0.812, 0.2123], ["Ca", 0.0573, 0.1392, 0.7717], ["O", 0.5663, 0.0913, 0.1663], ["O", 0.3763, 0.5083, 0.0672], ["Ca", 0.8765, 0.0613, 0.2248], ["O", 0.3494, 0.4537, 0.6132], ["Ca", 0.006, 0.3386, 0.9605], ["O", 0.9667, 0.9379, 0.8345], ["O", 0.2143, 0.0257, 0.788], ["O", 0.8053, 0.964, 0.0617], ["O", 0.7781, 0.9504, 0.6062], ["O", 0.3309, 0.7108, 0.1765], ["Ca", 0.6922, 0.8933, 0.4182], ["Ca", 0.3122, 0.1862, 0.7985], ["Ca", 0.9251, 0.4706, 0.486], ["Ca", 0.7396, 0.2712, 0.0063], ["O", 0.0058, 0.6377, 0.5063], ["Al", 0.8019, 0.498, 0.9039], ["O", 0.508, 0.9641, 0.3901], ["O", 0.981, 0.6977, 0.7614], ["Ca", 0.6839, 0.6214, 0.3988], ["O", 0.2948, 0.9736, 0.2014], ["O", 0.5677, 0.4935, 0.3078], ["Ca", 0.4881, 0.2019, 0.0188], ["Ca", 0.8141, 0.1228, 0.5344], ["Ca", 0.3181, 0.3015, 0.5084], ["O", 0.7015, 0.4059, 0.8466], ["O", 0.1766, 0.2466, 0.6314], ["Ca", 0.1658, 0.5555, 0.4256], ["O", 0.3177, 0.9084, 0.5787], ["O", 0.6345, 0.5941, 0.063]]}, "run_times": ["r²SCAN and HSE06 on the channel's crystal in our DFT code (4 atoms): 11 s on 16 vCPUs (Intel Xeon).", "melt and quench of the insulator on the channel with PET-MAD, 10 runs (296 atoms): 811 to 6,843 s each on 16 vCPUs (AMD EPYC, Intel Xeon).", "r²SCAN relaxation of the stack in our DFT code, 10 runs (386 atoms): 426 to 1,309 s each on 16 vCPUs (AMD EPYC, Intel Xeon).", "melt, quench and vibrations of the glass with PET-MAD, on its energy's gradient, 6 runs (113 atoms): 3,764 to 3,976 s each on 4 vCPUs (AMD EPYC).", "r²SCAN relaxation of the glass in our DFT code, 6 runs (113 atoms): 104 to 402 s each on 16 vCPUs (AMD EPYC).", "levels of the glass in our DFT code, once with HSE06 and twice with dielectric-dependent PBE0, 6 runs (113 atoms): 264 to 480 s each on 16 vCPUs (AMD EPYC, Intel Xeon)."]}